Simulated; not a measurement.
{"formula": "LiAcNpO5", "space_group": "C2/c", "property": "altermagnetism and spin splitting", "method": {"name": "r²SCAN+U (U = 1 eV on Np)", "program": "dft", "known_error": "Its classing of a given order agreed with a second analysis for all 137 antiferromagnets in our tests, and r²SCAN overstated the largest splitting by 40% in the one metal that we set against photoemission (Yang et al., arXiv:2405.12575)."}, "notes": ["These values belong to the calculated collinear order, which may well not be the real one, and another order would have others.", "The remaining notes are on the crystal's structure and ground state.", "The moments on neptunium are the spins alone, without the orbital moment, which opposes the spin and is usually as large or larger. The real moments on neptunium, and their order, may be quite different, or they may vanish.", "With spin–orbit coupling a gap in r²SCAN+U is usually too narrow, so it needn't be nearer the real one than the gap without.", "r²SCAN+U can choose the wrong magnetic order, or give one to a crystal that really has none."], "caution": "Some of these results are doubtful; see the notes after them.", "values": {"is_altermagnet": true, "largest_spin_moment_within_a_sphere_μB": 1.01, "wave_type": "d", "mean_splitting_in_the_top_1_eV_of_filled_states_eV": 0.026, "mean_splitting_in_the_bottom_1_eV_of_empty_states_eV": 0.015, "largest_splitting_in_those_filled_states_eV": 0.143, "is_clearly_below_other_sorts_of_order": false, "best_other_order_less_best_altermagnet_meV_per_magnetic_atom": -0.1}, "structure": {"cell": {"a": 6.895, "b": 9.678, "c": 7.879, "beta": 112.2}, "sites": [["Li", "4e", 0, 0.3122, 0.25], ["Ac", "4e", 0, 0.6656, 0.25], ["Np", "4a", 0, 0, 0], ["O", "4e", 0, 0.9194, 0.25], ["O", "8f", 0.0993, 0.1963, 0.0928], ["O", "8f", 0.1968, 0.4519, 0.4197]], "relaxed_in": "r²SCAN+U (U = 1 eV on Np)", "starting_structure": "a calculated one from the Alexandria database"}, "ground_state": {"method": "r²SCAN+U", "program": "dft", "energy_above_hull_meV_per_atom": 0, "magnetic_order": "antiferromagnetic"}, "notes_on_the_results": {"notes": ["In the calculated order, spins are opposed in all of the Np–Np pairs at 3.94 Å. The real crystal's pattern can be another.", "It is an altermagnet, of d-wave type. No translation or inversion takes one spin's atoms to the other's, but a twofold rotation does. So the two spins' bands are split, with a sign that changes across two surfaces through Γ. Of the orders that were searched, the best that isn't an altermagnet lies within 0.5 meV per Np of it, which is too close to rank. That compares the best order of each sort on the structure and k-points of the search's rougher runs, and so leaves out what each gains by relaxing. An order that alternates from cell to cell is no altermagnet. For each of the 5 distinct ways to double the cell, the one that is most like this order was also run, with no atom moved from this order's own relaxed structure. The lowest of those, which alternates across the (010) planes, lies within 0.5 meV per Np of it, which is too close to rank. The energy that is given for the best other order counts the lowest of the doubled cells too.", "The splittings leave out spin–orbit coupling, and are between each band and the same band of the other spin at its k-point. A mean splitting is over a mesh of 1,009 k-points that is skewed to keep off the planes where symmetry allows no splitting. The largest splitting found in the top 1 eV of the filled states is 0.14 eV, between −0.60 and −0.46 eV from the valence top, at the zone-boundary point k = (0.5, 0.5, −0.5). Bands are paired in order of energy, which understates a splitting where they cross. Here k is in the reciprocal axes of the conventional cell."]}, "run_times": {"this_property": ["r²SCAN+U single point with band energies, 2 runs (16 atoms, 160 k-points, bands at 252 k-points, spin-polarised): 2.0 to 2.3 min each on 16 vCPUs (Intel Xeon).", "r²SCAN+U single point, 6 runs (spin-polarised): from 34 s (16 atoms, 96 k-points) to 2.8 min (32 atoms, 48 k-points) on 16 vCPUs, summing to 9.5 min.", "Together these used 3.7 vCPU-hours."]}}